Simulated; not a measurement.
{"material": "amorphous SiO₂/largely crystalline HfO₂ with an oxide layer of 75% Ge and 25% Pa", "family": "dipole layers between amorphous silica and largely crystalline hafnia", "design": {"dopant": "Pa", "codopant": "Ge", "share": 75}, "added_cations_1e14_per_cm2": {"Ge": 5.44, "Pa": 1.81}, "method": "Learned potentials made this structure. NEP89 quenched the two films, and PET-MAD relaxed them, and then, with every mass set to 25 u, melted the middle of the stack at 5000 K, held it at 3200 K for 4.5 ps, cooled it to 1400 K in 9 ps and then to 100 K, and relaxed it. r²SCAN at 500 eV (PAW, Γ point, dipole correction) then relaxed it for up to 12 steps, towards 0.12 eV/Å. Atoms tagged 0 stayed where the potentials put them, and those tagged 2 moved as one body. The undoped stacks' and crystalline oxides' values were calculated beforehand in the DFT code, with the same PAW files. A threshold shift is the vacuum step of a blank, which is the same stack with a layer of HfO₂, less this stack's.", "check_against_measurements": "This method missed its check: for six elements, differences between mean shifts were 0.32 V off, where 0.25 was allowed and predicting no change gives 0.44. That supports a large change's direction, and not its size. The other quantities are unchecked. No measured shift was compared for Ge. No measured shift was compared for Pa.", "limits": "There is no silicon channel, gate metal or fixed charge, and the layer was put at the interface by hand. The potentials have no explicit long-range electrostatics. PET-MAD's energies favour large dipoles more than r²SCAN's do, so it probably exaggerates differences between layers. The slab's free faces can set its gap. The melt's height is fixed by an assumed volume for each oxide, which the added thickness mostly repeats.", "note": "This is one small glass. Its step scatters from glass to glass by 0.6 to 1.2 V, depending on the layer, so only the mean of many is a prediction. A state's shares are as the DFT code divides it among the atoms, and another division would give other shares.", "zero_of_the_shifts": "The blank only adds HfO₂ to HfO₂, which should shift nothing, yet its vacuum step lies 0.26 ± 0.05 V from that of the stack with no layer, for an unknown cause. So the zero of these shifts is unsure by about that much, and those from the blank were mostly more negative than the measured ones. This layer's mean shift is negative from the blank and positive from the stack with no layer, so the calculation doesn't show which way it moves a threshold.", "threshold_shift_of_all_cells_V": {"mean": -0.126, "standard_error": 0.066, "cells": 125, "mean_from_the_stack_with_no_layer": 0.135}, "r2SCAN": {"vacuum_step_hafnia_less_silica_eV": -1.327, "slab_gap_eV": 3.045, "highest_filled_state_shares": {"Si": 0.0, "O": 0.96, "Hf": 0.03, "Ge": 0.0, "Pa": 0.0}, "lowest_empty_state_shares": {"Si": 0.0, "O": 0.09, "Hf": 0.0, "Ge": 0.0, "Pa": 0.9}, "threshold_shift_V": 0.086, "largest_force_left_eV_per_angstrom": 0.945, "dopants": {"Ge": {"effective_coordination_number": 4.24, "oxygen_bond_angstrom": 1.767, "share_of_its_oxygens_on_Si": 0.39, "share_of_its_oxygens_on_Hf": 0.48}, "Pa": {"effective_coordination_number": 4.42, "oxygen_bond_angstrom": 2.129, "share_of_its_oxygens_on_Si": 0.36, "share_of_its_oxygens_on_Hf": 0.55}}, "Si_O_Si_bridges": 41, "oxygens_on_one_Si": 15, "O_O_bonds": 0}, "structure_from_the_learned_potentials": {"cell_angstrom": [10.5, 10.5, 29.0], "elements": "Si Si O O O O Si Si O Si Si Si O O Si O O O O O Si Si Si O Si Si O O Si Si O Si O O O O O Si Si O O O O O O O O O O O Si O Si O O O Si O O O Si O O O O O O O O Si Si O O O O O Hf Hf Hf O O O Hf O O O O O Hf O Hf O Hf O O O O Hf O O Hf O Hf Hf Hf O O Hf Hf O Hf O O O O O Hf O O O O O Hf Hf Hf O Hf O Hf O O O O O O Hf O O O O O Hf O Hf O O Ge Ge O O O O O Ge O Pa Ge O O O O O O Pa O O Ge Ge O", "tags": "1110111010001000001010101001111100010000111001100100101001011110011001011121111112121222212121211222122211121122221211122121211222111122222211211111111111111111111111111", "positions_angstrom": [[1.779, 0.71, 12.21], [7.992, 1.121, 9.106], [2.197, 5.77, 9.556], [2.651, 1.291, 7.191], [2.779, 7.927, 15.498], [10.02, 8.473, 11.758], [5.075, 5.342, 12.122], [8.625, 1.405, 6.082], [5.964, 3.805, 15.51], [2.862, 2.906, 7.122], [1.826, 6.92, 8.475], [10.411, 3.842, 6.032], [2.532, 7.725, 18.392], [6.499, 3.457, 7.355], [7.624, 4.631, 7.399], [4.256, 3.054, 6.2], [7.015, 5.874, 6.575], [8.949, 10.359, 5.659], [5.108, 6.8, 11.43], [7.37, 8.236, 5.534], [0.654, 8.411, 12.99], [3.783, 0.12, 7.229], [1.96, 4.183, 9.585], [3.461, 9.398, 6.198], [0.37, 7.373, 10.843], [7.291, 8.768, 8.74], [8.755, 1.414, 7.725], [6.171, 2.167, 12.553], [9.549, 1.934, 11.282], [9.404, 4.673, 9.813], [0.366, 7.593, 14.346], [5.99, 5.343, 15.019], [2.096, 7.242, 5.328], [6.136, 8.044, 7.85], [7.091, 1.838, 5.596], [8.699, 1.464, 12.567], [9.135, 4.276, 6.945], [0.604, 6.722, 5.816], [6.324, 7.329, 6.386], [3.176, 3.6, 8.58], [2.719, 1.929, 12.906], [0.557, 1.608, 11.717], [7.105, 2.306, 9.756], [7.843, 4.937, 8.963], [9.776, 2.42, 5.45], [7.312, 8.096, 10.212], [4.984, 9.552, 11.024], [1.421, 3.504, 6.615], [3.222, 7.095, 7.651], [0.337, 4.044, 9.17], [3.409, 7.758, 6.173], [8.639, 8.682, 7.781], [7.44, 1.84, 13.495], [4.869, 7.239, 5.664], [4.548, 1.547, 10.24], [10.0, 7.893, 5.551], [8.78, 8.806, 6.132], [2.556, 0.064, 10.964], [7.026, 10.352, 8.988], [9.186, 3.512, 10.98], [2.45, 3.698, 12.674], [3.329, 5.64, 19.313], [2.248, 3.556, 11.032], [5.224, 0.85, 7.004], [3.758, 9.966, 8.69], [0.979, 4.206, 13.237], [8.585, 8.659, 15.015], [0.204, 5.249, 5.195], [0.657, 6.54, 7.433], [3.991, 0.018, 10.212], [5.748, 2.313, 6.483], [9.243, 0.91, 10.095], [0.689, 7.202, 17.021], [5.886, 9.145, 15.75], [7.544, 2.516, 23.799], [0.548, 2.71, 20.238], [9.429, 7.133, 15.945], [4.805, 4.133, 19.616], [4.274, 7.483, 19.617], [6.059, 4.37, 18.073], [1.169, 0.765, 18.547], [2.294, 6.02, 23.793], [7.045, 6.205, 18.278], [9.985, 2.519, 23.742], [0.083, 9.458, 20.204], [7.546, 6.014, 23.794], [2.287, 9.52, 23.797], [9.939, 7.771, 21.785], [8.69, 7.768, 23.372], [7.115, 0.585, 14.449], [6.103, 9.516, 22.272], [8.377, 6.189, 19.919], [8.691, 0.765, 23.374], [3.063, 3.747, 14.426], [7.216, 4.262, 21.982], [9.579, 2.502, 16.43], [3.282, 9.941, 17.268], [3.437, 0.767, 23.372], [4.69, 0.766, 21.787], [7.219, 0.763, 21.986], [10.094, 3.468, 14.599], [4.69, 7.765, 21.785], [3.438, 7.769, 23.369], [3.44, 4.268, 23.374], [10.126, 0.972, 19.759], [8.779, 10.425, 18.654], [8.59, 2.395, 19.546], [0.854, 6.021, 22.266], [7.051, 0.948, 19.256], [0.675, 9.722, 16.348], [6.104, 6.015, 22.271], [7.218, 7.767, 21.984], [4.69, 4.266, 21.789], [9.941, 0.767, 21.786], [5.197, 0.341, 18.659], [9.986, 6.02, 23.739], [8.823, 8.48, 19.709], [7.095, 9.494, 20.201], [3.401, 2.702, 19.316], [1.968, 7.771, 21.978], [1.969, 0.77, 21.981], [4.544, 6.061, 15.219], [6.103, 2.513, 22.272], [7.481, 3.324, 16.692], [0.851, 9.52, 22.267], [6.003, 2.512, 20.195], [5.048, 0.181, 16.57], [9.982, 9.52, 23.742], [0.854, 2.519, 22.269], [2.292, 2.52, 23.798], [6.132, 5.342, 13.368], [9.89, 6.101, 10.464], [5.751, 5.975, 20.161], [0.597, 5.585, 19.463], [4.728, 9.516, 23.74], [8.691, 4.264, 23.37], [4.734, 2.516, 23.746], [4.736, 6.02, 23.745], [7.539, 9.516, 23.805], [1.968, 4.269, 21.982], [4.238, 1.112, 15.048], [9.463, 4.388, 19.676], [9.94, 4.265, 21.784], [0.609, 1.16, 16.639], [1.097, 7.981, 9.497], [8.586, 4.619, 17.876], [1.792, 6.069, 18.261], [1.982, 8.678, 16.902], [8.566, 7.651, 17.834], [3.412, 9.358, 20.143], [5.421, 4.24, 10.967], [2.256, 5.142, 16.824], [6.71, 8.565, 12.99], [6.052, 8.251, 11.432], [6.774, 1.555, 17.255], [2.474, 5.993, 14.906], [5.804, 2.554, 10.881], [9.964, 5.235, 15.356], [1.321, 9.925, 13.136], [7.203, 6.04, 15.944], [5.605, 7.633, 18.247], [1.517, 7.282, 12.073], [2.394, 2.06, 16.726], [3.231, 0.712, 19.48], [8.098, 3.052, 14.396], [3.514, 5.055, 12.574], [7.094, 9.308, 14.514], [2.826, 2.118, 15.011], [0.963, 1.884, 14.72]]}, "structure_after_r2SCAN": {"cell_angstrom": [10.5, 10.5, 29.0], "elements": "Si Si O O O O Si Si O Si Si Si O O Si O O O O O Si Si Si O Si Si O O Si Si O Si O O O O O Si Si O O O O O O O O O O O Si O Si O O O Si O O O Si O O O O O O O O Si Si O O O O O Hf Hf Hf O O O Hf O O O O O Hf O Hf O Hf O O O O Hf O O Hf O Hf Hf Hf O O Hf Hf O Hf O O O O O Hf O O O O O Hf Hf Hf O Hf O Hf O O O O O O Hf O O O O O Hf O Hf O O Ge Ge O O O O O Ge O Pa Ge O O O O O O Pa O O Ge Ge O", "tags": "1110111010001000001010101001111100010000111001100100101001011110011001011121111112121222212121211222122211121122221211122121211222111122222211211111111111111111111111111", "positions_angstrom": [[1.743, 0.612, 12.109], [7.901, 1.178, 9.102], [2.19, 5.776, 9.551], [2.651, 1.291, 7.191], [2.381, 7.792, 15.383], [9.948, 8.513, 11.633], [4.836, 5.287, 12.002], [8.625, 1.405, 6.082], [5.562, 3.744, 15.427], [2.862, 2.906, 7.122], [1.826, 6.92, 8.475], [10.411, 3.842, 6.032], [2.044, 7.574, 18.162], [6.499, 3.457, 7.355], [7.624, 4.631, 7.399], [4.256, 3.054, 6.2], [7.015, 5.874, 6.575], [8.949, 10.359, 5.659], [4.968, 6.676, 11.186], [7.37, 8.236, 5.534], [0.496, 8.41, 12.929], [3.783, 0.12, 7.229], [1.914, 4.191, 9.531], [3.461, 9.398, 6.198], [0.335, 7.415, 10.771], [7.291, 8.768, 8.74], [8.755, 1.414, 7.725], [6.528, 2.157, 12.324], [9.6, 2.045, 11.317], [9.409, 4.719, 9.73], [0.124, 7.47, 14.182], [5.572, 5.274, 14.897], [2.096, 7.242, 5.328], [6.136, 8.044, 7.85], [7.091, 1.838, 5.596], [9.092, 2.017, 12.871], [9.135, 4.276, 6.945], [0.604, 6.722, 5.816], [6.324, 7.329, 6.386], [3.176, 3.6, 8.58], [2.617, 1.883, 12.706], [0.543, 1.398, 11.37], [6.914, 2.368, 9.528], [7.843, 4.937, 8.963], [9.776, 2.42, 5.45], [7.322, 8.025, 10.174], [5.067, 9.485, 10.957], [1.421, 3.504, 6.615], [3.222, 7.095, 7.651], [0.314, 4.103, 9.036], [3.409, 7.758, 6.173], [8.639, 8.682, 7.781], [7.558, 1.741, 13.46], [4.869, 7.239, 5.664], [4.479, 1.465, 10.328], [10.0, 7.893, 5.551], [8.78, 8.806, 6.132], [2.589, -0.181, 11.0], [7.026, 10.352, 8.988], [9.219, 3.559, 10.873], [2.339, 3.601, 12.602], [2.814, 5.501, 19.041], [2.026, 3.536, 10.969], [5.224, 0.85, 7.004], [3.758, 9.966, 8.69], [0.909, 4.131, 13.315], [8.308, 8.382, 14.931], [0.204, 5.249, 5.195], [0.657, 6.54, 7.433], [3.996, -0.076, 10.229], [5.748, 2.313, 6.483], [8.835, 0.995, 10.388], [0.166, 7.02, 16.88], [5.617, 9.172, 15.509], [6.867, 2.413, 23.608], [-0.189, 2.633, 20.044], [8.912, 6.815, 15.884], [4.218, 4.019, 19.457], [3.736, 7.385, 19.378], [5.599, 4.179, 17.981], [0.819, 0.728, 18.58], [1.617, 5.918, 23.602], [6.533, 6.053, 18.162], [9.309, 2.416, 23.551], [-0.489, 9.358, 20.022], [6.869, 5.912, 23.603], [1.61, 9.417, 23.606], [9.262, 7.669, 21.594], [8.014, 7.665, 23.181], [7.367, 0.233, 13.893], [5.427, 9.413, 22.081], [7.831, 5.936, 19.787], [8.014, 0.662, 23.183], [3.116, 3.695, 14.23], [6.54, 4.16, 21.792], [9.804, 2.272, 16.498], [2.621, 9.905, 16.956], [2.761, 0.664, 23.181], [4.013, 0.663, 21.596], [6.542, 0.661, 21.795], [9.962, 3.216, 14.695], [4.013, 7.662, 21.594], [2.761, 7.666, 23.178], [2.763, 4.165, 23.183], [9.548, 0.84, 19.489], [8.168, 10.216, 18.534], [7.951, 2.269, 19.122], [0.177, 5.918, 22.075], [6.461, 0.753, 19.059], [0.157, 9.622, 16.284], [5.427, 5.912, 22.08], [6.541, 7.664, 21.793], [4.013, 4.164, 21.598], [9.264, 0.664, 21.595], [4.651, 0.085, 18.464], [9.31, 5.917, 23.548], [8.242, 8.363, 19.572], [6.463, 9.347, 20.056], [2.721, 2.66, 19.491], [1.291, 7.668, 21.787], [1.292, 0.668, 21.79], [4.114, 5.978, 15.016], [5.426, 2.41, 22.081], [6.948, 3.133, 16.673], [0.174, 9.418, 22.076], [5.326, 2.301, 19.992], [4.519, -0.01, 16.394], [9.305, 9.418, 23.55], [0.178, 2.416, 22.078], [1.616, 2.417, 23.607], [5.855, 5.25, 13.272], [9.881, 6.142, 10.376], [5.164, 5.857, 19.975], [0.096, 5.391, 19.198], [4.052, 9.413, 23.549], [8.014, 4.162, 23.178], [4.058, 2.413, 23.555], [4.06, 5.917, 23.554], [6.862, 9.414, 23.614], [1.292, 4.166, 21.792], [4.179, 0.97, 14.704], [8.965, 4.212, 19.431], [9.264, 4.162, 21.593], [0.839, 0.995, 16.576], [1.104, 8.016, 9.452], [8.15, 4.55, 17.59], [1.294, 5.897, 17.998], [1.443, 8.508, 16.703], [8.044, 7.481, 17.76], [2.886, 9.237, 19.934], [5.178, 4.114, 10.935], [1.74, 5.022, 16.502], [6.477, 8.139, 12.96], [5.986, 8.069, 11.317], [6.229, 1.31, 17.043], [2.044, 5.941, 14.603], [5.76, 2.511, 10.806], [9.604, 5.066, 15.122], [1.175, 9.914, 13.106], [6.746, 5.996, 15.832], [5.092, 7.491, 18.038], [1.439, 7.305, 12.034], [2.743, 1.94, 16.738], [2.848, 0.664, 19.496], [7.838, 2.703, 14.768], [3.26, 5.082, 12.422], [6.896, 9.11, 14.342], [2.93, 2.155, 14.964], [1.128, 1.851, 14.726]]}, "run_times": ["melt and quench of 2 cells with the learned potential PET-MAD, 64 runs (169 atoms): 3,075 to 6,263 s each on 4 vCPUs (AMD EPYC, Intel Xeon).", "r²SCAN relaxation, 128 runs (169 atoms): 196 to 2,552 s each on 16 vCPUs (AMD EPYC, Intel Xeon).", "HSE06 single point, 4 runs (169 atoms): 433 to 587 s each on 16 vCPUs (AMD EPYC)."]}